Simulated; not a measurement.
{"title": "Diffusion of Au through TaC, by C vacancies", "series": ["Au in conducting carbides, on a non-metal's site", "Guests in TaC, on the C site"], "method": "Plane-wave PAW DFT in our DFT code, in a neutral periodic cell of the ideal crystal, of fixed size, at 0 K, with no zero-point energy or spin–orbit coupling. The learned potential PET-OMat-S 1.0 proposed starting structures, and gives none of the values. r²SCAN relaxed them with quicker settings: a 2×2×2 k-mesh, a smearing of 0.2 eV, coarser grids, larger cores for a host's late metals, and plane waves that fade out around 390 eV. r²SCAN's energies are single points at those structures, on a 5×5×5 mesh (interpolated from a coarser one) with that cutoff at 450 eV and a search for lower electronic and magnetic states, and are extrapolated from a smearing of 0.1 eV to none. PBEsol, RPBE and optB86b-vdW gave single points on the coarse mesh, with spin only where r²SCAN has moments and with those structures stretched to each one's own lattice, and take r²SCAN's correction for the mesh. Tantalum has 13 valence electrons.", "search": "The potential found 9 forms and tried 89 paths between them. r²SCAN then made 10 relaxations, screened the saddles that could matter by single points, and made 4 climbing-image elastic bands, from bent starts. No saddle's vibrations were calculated. The search allows one vacancy, within 5.7 Å of the guest, and at most one host atom on a wrong site, so it leaves out clusters of vacancies. This is diffusion through the perfect lattice, while in a real film grain boundaries are often much faster.", "definitions": "The migration barrier is the highest saddle of the lowest path found on which the guest can travel without end, over the defect's lowest form. The pair has to travel as a whole, so the vacancy must also get round the guest, or leave it and come back. A binding energy is positive where the two attract. The activation energies are the highest saddle over the lone guest on its site, with and without the cost of making the vacancy, and hold at low temperature while few guests are paired. But where a vacancy costs less than the binding energy, most guests on these sites are paired in equilibrium, so the one with equilibrium vacancies counts from the pair, and equals the migration barrier. Clusters aren't allowed for. A guest that prefers another sort of site has to pay that difference too. A removed host atom goes to a reservoir at either of two limits. Each is where the host meets that pure element (body-centred cubic Ta; diamond) or, if that comes first, where the other element's vacancies cost nothing. Each method has its own limits, which are named as in r²SCAN. These are outer bounds, which ignore antisites, the host's other compounds and any that the guest would form. A relaxation volume is by how much the defect would swell a free crystal, and directions are on the conventional cell's three axes.", "known_errors": "Against measurements, the main method's activation energies with equilibrium vacancies, taken at a pure element's chemical potential or midway between the two and not at these records' narrower limits, were 51% off on average (2.25 eV, and at worst 101% too high, for Mo in MoSi₂) for 10 cases in TiC, ZrC, NbC, NiAl, MoSi₂, TiSi₂, CoSi₂ and TiN, and 9 were too high. That misses our mark for the values. The other functionals erred alike. The cell's size and the search's limits explain a part. The rest, which wasn't tested, is probably that real samples are off stoichiometry, and diffuse by clusters of defects or along boundaries. So diffusion in a real film may be many decades faster. The barrier wasn't checked apart from the other terms. In tests, a final mesh 1.6 times as dense moved 9 barriers by 0.01 eV on average (0.4% of their size, and 0.03 eV at most), and 21 vacancies' formation energies by 0.03 eV on average (1.4% of their size, and 0.13 eV at most). Cells of twice the size moved 14 barriers by 0.09 eV on average (3.0% of their size, and 0.39 eV at most), and 12 vacancies' formation energies by 0.07 eV on average (2.3% of their size, and 0.29 eV at most). VASP in our DFT code's place moved 7 barriers by 0.01 eV on average (0.3% of their size, and 0.02 eV at most), and 4 vacancies' formation energies by 0.01 eV on average (0.3% of their size, and 0.02 eV at most). The search can miss a lower path or form. Of 53 routes that a test searched again, twice as hard and with other potentials, 4 ended with a saddle or a resting form over 0.1 eV lower, and 2 with one that much higher, by up to 23% of the barrier. Binding energies are less sure in proportion. The denser mesh moved 7 of them by 0.03 eV on average (9% of their size, and 0.06 eV at most), and the larger cells moved 10 by 0.04 eV (10%, and 0.14 eV at most).", "host": {"name": "TaC", "structure": "rock salt", "space_group": "Fm-3m (225)", "r²SCAN lattice constants, Å": [4.462, 4.462, 4.462], "r²SCAN bulk modulus, GPa": 336, "supercell": "128 sites, at least 12.62 Å from their images", "formation energy, eV per atom": {"r²SCAN": -0.74, "PBEsol": -0.68, "RPBE": -0.65, "optB86b-vdW": -0.7}, "r²SCAN mean Bader charges, e": {"Ta": 2.01, "C": -2.01}, "r²SCAN chemical potentials, in eV from the pure elements'": {"Ta-rich (where C vacancies cost nothing)": {"Ta": -0.85, "C": -0.63}, "C-rich": {"Ta": -1.48, "C": 0.0}}}, "values": {"migration barrier, eV": {"r²SCAN": 3.55, "PBEsol": 3.52, "RPBE": 3.3, "optB86b-vdW": 3.52}, "vacancy's formation energy, eV": {"against pure C": {"r²SCAN": 0.63, "PBEsol": 0.43, "RPBE": 0.42, "optB86b-vdW": 0.6}, "Ta-rich (where C vacancies cost nothing)": {"r²SCAN": 0.0, "PBEsol": 0.0, "RPBE": 0.0, "optB86b-vdW": 0.0}, "C-rich": {"r²SCAN": 0.63, "PBEsol": 0.43, "RPBE": 0.42, "optB86b-vdW": 0.6}}, "activation energy with equilibrium vacancies, eV": {"Ta-rich (where C vacancies cost nothing)": {"r²SCAN": 3.55, "PBEsol": 3.52, "RPBE": 3.3, "optB86b-vdW": 3.52}, "C-rich": {"r²SCAN": 4.06, "PBEsol": 3.83, "RPBE": 3.58, "optB86b-vdW": 3.99}}, "binding energy of the lowest pair, eV": {"r²SCAN": 0.12, "PBEsol": 0.12, "RPBE": 0.14, "optB86b-vdW": 0.12}, "activation energy at a fixed concentration of vacancies, eV": {"r²SCAN": 3.43, "PBEsol": 3.4, "RPBE": 3.16, "optB86b-vdW": 3.39}, "r²SCAN binding energy of a pair 5.46 Å apart, eV": 0.12, "the path's highest hop that moves the guest": {"in which": "the guest moves 3.0 Å", "its top over the lowest pair, eV": {"r²SCAN": 3.32, "PBEsol": 3.38, "RPBE": 3.14, "optB86b-vdW": 3.4}}, "directions": "That barrier is for travel in all three dimensions.", "agreement": "r²SCAN, PBEsol, RPBE and optB86b-vdW put the migration barrier from 3.30 to 3.55 eV, a spread of 7% of r²SCAN's value."}, "rates": {"about": "Each is log₁₀ of a rate in s⁻¹, as ν exp(−E/kT) with that functional's energy. ν is 12 THz, the frequency in a sine-shaped well of the limiting hop's r²SCAN height, length and mass. That leaves out the entropy and the number of equivalent hops, which can add two or more decades, and an error of 0.1 eV is 0.75 decades at 400 °C.", "one pair's passages over the highest saddle": {"100 °C": {"r²SCAN": -34.8, "PBEsol": -34.5, "RPBE": -31.5, "optB86b-vdW": -34.4}, "400 °C": {"r²SCAN": -13.5, "PBEsol": -13.3, "RPBE": -11.6, "optB86b-vdW": -13.3}, "800 °C": {"r²SCAN": -3.6, "PBEsol": -3.5, "RPBE": -2.4, "optB86b-vdW": -3.5}}}, "the lowest form, in r²SCAN": {"form": "The guest is on a site of C, 0.01 Å from its centre. Empty site: C (5.5 Å from the guest).", "guest's nearest atoms' distances, Å": {"Ta": [2.5, 2.5, 2.51, 2.51, 2.51, 2.51], "C": [3.16, 3.16, 3.16, 3.17, 3.17, 3.17, 3.17, 3.17, 3.17, 3.17, 3.17, 3.18]}, "guest's Bader charge, e": -1.13, "guest's Bader volume, Å³": 18.1, "guest's moment, μB": 0.0, "relaxation volume, Å³": 15.2, "atoms around the guest (x y z from it, Å)": "Ta 0.01 -2.50 0.00; Ta -2.50 0.01 0.00; Ta 0.02 0.02 -2.51; Ta 2.51 0.01 0.01; Ta 0.01 2.51 0.01; Ta 0.04 0.04 2.51; C -2.23 -2.23 0.00; C 0.01 -2.23 2.24; C -2.23 0.01 2.24; C 0.00 -2.24 -2.24; C -2.24 0.00 -2.24; C 2.25 -2.23 0.00; C 2.24 2.24 0.00; C -2.23 2.25 0.00; C 2.25 0.02 2.24; C 0.02 2.25 2.24; C 2.25 0.00 -2.24; C 0.00 2.25 -2.24"}, "the highest saddle, in r²SCAN": {"on a hop in which": "an atom of C moves 3.15 Å", "that atom's nearest atoms' distances, Å": {"Ta": [1.99, 2.02, 2.19, 2.43], "Au": [2.1], "C": [2.41]}, "guest's nearest atoms' distances, Å": {"C": [2.1], "Ta": [2.49, 2.49, 2.5, 2.51, 2.54, 2.56]}, "guest's Bader charge, e": -1.0, "guest's Bader volume, Å³": 17.2, "guest's moment, μB": 0.0, "relaxation volume, Å³": 20.4, "atoms around the guest (x y z from it, Å)": "C -1.21 1.46 0.91; Ta 2.49 -0.03 0.00; Ta 0.00 -0.04 -2.49; Ta 0.00 -2.50 -0.01; Ta -0.09 0.00 2.50; Ta -2.54 -0.03 0.03; Ta 0.14 2.55 -0.13; C 2.19 0.01 2.24; C -2.26 0.01 -2.20; C -0.03 -2.21 2.26; C 2.23 -0.02 -2.24; C 2.23 -2.25 0.01; C -0.01 -2.24 -2.23; C -2.27 -2.22 0.01; C 0.00 2.26 -2.23; C 2.25 2.25 0.00; C -2.35 -0.10 2.35"}, "path": {"about": "Energies here are r²SCAN's with the quicker settings, over form A, which is the lowest with the final ones. These hops can be repeated without end, and each round advances the guest by 1.58 Å along [1 1 0] on average.", "forms": {"A": {"energy, eV": 0.0, "form": "The guest is on a site of C, 0.01 Å from its centre. Empty site: C (5.5 Å from the guest)."}, "B": {"energy, eV": 0.31, "form": "The guest is on a site of C, 0.08 Å from its centre. Empty site: C (3.1 Å from the guest)."}}, "hops": [{"from": "B", "to": "B", "in which": "an atom of C moves 3.15 Å", "top, eV": 3.61}, {"from": "B", "to": "B", "in which": "the guest moves 3.0 Å", "top, eV": 3.32}]}, "run_times": ["r²SCAN relaxation of the perfect supercell, in our DFT code (128 atoms): 65 s on 16 vCPUs (AMD EPYC).", "r²SCAN single points at the full cutoff, on the fine mesh with a search for lower electronic states, and on the coarse mesh, in our DFT code, 6 runs (127 to 128 atoms): 461 to 662 s each on 16 vCPUs (AMD EPYC).", "single points in PBEsol, RPBE, optB86b-vdW, in our DFT code, 4 runs (127 to 128 atoms): 106 to 510 s each on 8 vCPUs (AMD EPYC).", "relaxations of a reference crystal or molecule in each functional, in our DFT code, 8 runs (1 to 8 atoms): 5 to 23 s each on 8 vCPUs (AMD EPYC).", "a search for forms and paths with the learned potential PET-OMat-S 1.0, which only proposes structures (127 atoms): 1,279 s on 8 vCPUs (AMD EPYC).", "a stretch of the search for the lowest path, which is many r²SCAN relaxations and elastic bands, in our DFT code (127 atoms): 1,299 s on 16 vCPUs (AMD EPYC).", "a search for single sites' forms with the learned potential PET-OMat-S 1.0, which only proposes structures, 2 runs (127 to 128 atoms): 54 to 240 s each on 4 vCPUs (Intel Xeon).", "r²SCAN relaxations of one site, in our DFT code, 2 runs (127 to 128 atoms): 63 to 90 s each on 8 vCPUs (AMD EPYC)."]}